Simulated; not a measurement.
{"formula": "AgBiMo2O8", "space_group": "I-4", "property": "Seebeck coefficient against doping and temperature", "of": {"carriers": "holes"}, "method": {"name": "Boltzmann equation at a constant relaxation time, on HSE06's bands with spin–orbit coupling, as our own script fitted them to its levels and r²SCAN's", "program": "The DFT code and BoltzTraP2 26.3.1", "known_error": "In our only tests with gaps over 1 eV in r²SCAN, on three oxides and TiCoSb, whose gaps reach 2.2 eV, it fell short of all 14 measured coefficients, typically by a third."}, "notes": ["BoltzTraP2 interpolated the bands from 160 k-points that symmetry leaves distinct, and misses further points near the edges by about 2 meV.", "Each mass is that of one parabolic band with as many holes and the same conductivity or Seebeck coefficient.", "The values without an axis are for grains of all orientations side by side.", "While one sign of carrier conducts, the coefficient depends on how the relaxation time changes with energy, and not on its length. The second set of values has scattering in proportion to the density of states, which in doped crystals missed measurements by more, nearly always falling short, and sometimes had the wrong sign.", "Doping only moves the Fermi level in the static crystal's bands, which is crude at 10²¹ per cm³. Phonon drag and polarons are left out, and whether the crystal can be so doped or so heated isn't calculated.", "The remaining notes are on the crystal's structure and ground state.", "r²SCAN puts Cu's and Ag's filled d levels too high, so such a compound's gap is typically 0.8 to 1.5 eV too narrow, and can close.", "With spin–orbit coupling a gap in r²SCAN is usually too narrow, so it needn't be nearer the real one than the gap without."], "caution": "Some of these results are doubtful; see the notes after them.", "values": {"net_doping_per_cm3": [1e+18, 1e+19, 1e+20, 1e+21], "seebeck_coefficient_microvolt_per_K": {"300 K": [768, 570, 372, 173], "600 K": [824, 626, 428, 230], "900 K": [858, 660, 461, 263]}, "seebeck_coefficient_with_scattering_by_density_of_states_microvolt_per_K": {"300 K": [746, 548, 351, 166], "600 K": [810, 612, 413, 216], "900 K": [844, 645, 447, 249]}, "seebeck_coefficient_by_axis_microvolt_per_K": {"a": {"300 K": [777, 578, 380, 179], "600 K": [828, 629, 431, 232], "900 K": [859, 661, 462, 264]}, "c": {"300 K": [721, 523, 325, 131], "600 K": [798, 600, 402, 208], "900 K": [848, 649, 451, 256]}}, "conductivity_over_relaxation_time_1e18_per_ohm_m_s": {"300 K": [0.0031, 0.031, 0.31, 2.9], "600 K": [0.0024, 0.024, 0.24, 2.2], "900 K": [0.0019, 0.019, 0.19, 1.8]}, "conductivity_over_relaxation_time_by_axis_1e18_per_ohm_m_s": {"a": {"300 K": [0.004, 0.04, 0.4, 3.8], "600 K": [0.0031, 0.031, 0.31, 3.0], "900 K": [0.0025, 0.025, 0.25, 2.4]}, "c": {"300 K": [0.0015, 0.015, 0.14, 1.1], "600 K": [0.00082, 0.0082, 0.081, 0.72], "900 K": [0.0006, 0.006, 0.06, 0.56]}}, "fermi_level_below_the_valence_band_top_eV": {"300 K": [-0.18, -0.12, -0.06, 0.01], "600 K": [-0.4, -0.28, -0.16, -0.03], "900 K": [-0.64, -0.46, -0.28, -0.1]}, "conductivity_mass_in_electron_masses": {"300 K": [9.0, 9.0, 9.1, 9.7], "600 K": [12, 12, 12, 13], "900 K": [15, 15, 15, 16]}, "seebeck_mass_in_electron_masses": {"300 K": [8.4, 8.4, 8.3, 7.6], "600 K": [6.5, 6.5, 6.5, 6.2], "900 K": [5.6, 5.6, 5.6, 5.4]}, "highest_power_factor_over_relaxation_time_1e10_W_per_m_K2_s": {"300 K": 8.8, "600 K": 12, "900 K": 13}, "doping_at_that_power_factor_per_cm3": {"300 K": 9e+20, "600 K": 1e+21, "900 K": 1e+21}, "seebeck_coefficient_at_that_power_factor_microvolt_per_K": {"300 K": 183, "600 K": 230, "900 K": 263}, "gap_of_these_bands_eV": 2.95}, "structure": {"cell": {"a": 5.286, "c": 11.486}, "sites": [["Ag", "2a", 0, 0, 0], ["Bi", "2c", 0, 0.5, 0.25], ["Mo", "2b", 0, 0, 0.5], ["Mo", "2d", 0, 0.5, 0.75], ["O", "8g", 0.1443, 0.238, 0.4126], ["O", "8g", 0.1559, 0.7398, 0.8319]], "relaxed_in": "r²SCAN", "starting_structure": "a calculated one from the Open Quantum Materials Database"}, "ground_state": {"method": "r²SCAN", "program": "dft", "energy_above_hull_meV_per_atom": 0, "magnetic_order": "none"}, "notes_on_the_results": {"notes": ["The holes are so heavy that they may hop rather than move in bands, which the calculation assumes.", "The bands are r²SCAN's, corrected by a fit to HSE06's own levels at 38 k-points. Near the edges the fit misses a point that is left out of it by about 4 meV, on average.", "The bands have a gap of 2.95 eV, against a gap of 1.94 eV in r²SCAN with spin–orbit coupling.", "Within 0.3 eV of their top, the valence bands have maxima at a point near k = (0.13, 0.11, 1) (one valley, in one spin–orbit branch), at the zone-boundary point k = (0, 0, 1) (one valley, in one spin–orbit branch, 0.02 eV lower), at a point near k = (0.15, 0.14, 0.99) (one valley, in one spin–orbit branch, 0.14 eV lower), at the zone-boundary point k = (0, 0, 1) (one valley, in one spin–orbit branch, 0.20 eV lower) and further off at other points. Here k is in the reciprocal axes of the conventional cell. Valleys with a barrier of under 15 meV between them count as one. Where the coupling parts the spins, a valley that is named for a point may lie beside it.", "The highest power factor is sought among the dopings of 10¹⁷ to 10²¹ per cm³ that give the coefficient the carriers' own sign, and leave the Fermi level within 0.5 eV of the gap. At 600 and 900 K it is still rising at one of those limits."]}, "run_times": {"this_property": ["r²SCAN+SOC single point with band energies, 5 runs (12 atoms, 75 k-points): from 9 s (bands at 8 k-points) to 20 s (bands at 77 k-points) on 16 vCPUs (AMD EPYC), summing to 78 s.", "Gaussian-process model of a hybrid's correction to the bands, 3 runs: 1 to 2 s each on 4 vCPUs (Intel Xeon), summing to 4 s.", "HSE06+SOC single point with band energies, 2 runs (12 atoms, 32 k-points, light settings): 93 s (bands at 12 k-points) and 2.4 min (bands at 18 k-points) on 16 vCPUs (AMD EPYC).", "BoltzTraP2, band interpolation and Boltzmann transport (12 atoms, 16 bands, 160 irreducible k-points): 8 s on 4 vCPUs (Intel Xeon).", "BoltzTraP2, band interpolation and search for valleys (12 atoms, 16 bands, 160 irreducible k-points): 4 s on 4 vCPUs (Intel Xeon).", "Together these used 85 vCPU-minutes."]}}